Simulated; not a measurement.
{"formula": "CuSnTe2", "space_group": "P2/m", "property": "plasma frequency and Fermi velocity", "method": {"name": "r²SCAN+rVV10", "program": "The DFT code and BoltzTraP2 26.3.1", "known_error": "In our tests on 28 metals, its plasma frequencies missed the measured ones by 13% in the median and were mostly too high, most of all in the magnets Fe and FeSn, at 1.7 and 2.6 times the measured."}, "notes": ["BoltzTraP2 interpolated the bands from 1870 irreducible k-points. The sums over the Fermi surface are at 300 K, without spin–orbit coupling. The plasma frequency is Drude's, unscreened. All electrons are taken to have one mean free path λ, which isn't calculated. Correlations that make electrons heavier are left out."], "structure": {"cell": {"a": 7.161, "b": 4.31, "c": 7.32, "beta": 93.94}, "sites": [["Cu", "2m", 0.4011, 0, 0.3492], ["Sn", "1a", 0, 0, 0], ["Sn", "1f", 0, 0.5, 0.5], ["Te", "2m", 0.2469, 0, 0.6717], ["Te", "2n", 0.2593, 0.5, 0.194]], "relaxed_in": "r²SCAN+rVV10", "starting_structure": "a calculated one from the Alexandria database"}, "values": {"plasma_frequency_eV": 2.57, "rms_fermi_velocity_1e5_m_per_s": 5.28, "resistivity_times_mean_free_path_1e-16_ohm_m2": 42.8, "lowest_plasma_frequency_eV": 2.04, "highest_plasma_frequency_eV": 3.1, "resistivity_times_mean_free_path_along_best_axis_1e-16_ohm_m2": 32.4, "resistivity_times_mean_free_path_along_worst_axis_1e-16_ohm_m2": 60.5}, "ground_state": {"method": "r²SCAN+rVV10", "program": "dft", "energy_above_hull_meV_per_atom": 73, "magnetic_order": "none"}, "notes_on_the_results": {"notes": ["The plasma frequency is 3.10 eV along b, 2.45 at 5° from [101] and 2.04 at 6° from [10−1], with a root mean square of 2.57. On their own k-mesh, these sums have 0.25 states per eV and atom at the Fermi level.", "The resistivity times λ is 32.4 × 10⁻¹⁶ Ω m² along b, 44.0 along [101] and 60.5 along [10−1], with a harmonic mean of 42.8."]}, "run_times": {"this_property": ["r²SCAN+rVV10 single point with band energies, 8 runs (8 atoms, 192 k-points): from 9 s (bands at 102 k-points) to 28 s (bands at 935 k-points) on 16 vCPUs (AMD EPYC), summing to 2.5 min.", "BoltzTraP2, band interpolation and Boltzmann transport, 4 runs (8 atoms, 3 bands): from 3 s (102 irreducible k-points) to 15 s (1,870 irreducible k-points) on 4 vCPUs (AMD EPYC), summing to 25 s.", "Together these used 42 vCPU-minutes."]}}